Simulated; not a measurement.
{"step": "cyclo[CH2CH2CH2CH2CHCH]* → cyclo[CH2CH2CH2CHCHCH]* + H*", "face": "CsCl-type RuSi(110)", "about": "Part of a network of reactions for the thermal atomic layer deposition of RuSi on itself. The slab was cut from the crystal at rev-vdW-DF2's lattice (a = 2.931 Å), and is 6.3 Å thick, with its lowest 50% of atoms held and Ru and Si outermost. In rev-vdW-DF2 it had the lowest surface energy of 8 endings of 5 low-index faces that aren't polar, each in its smallest cell, at chemical potentials midway between those of the film's equilibria with its two neighbouring solids. In rev-vdW-DF2's tests of this slab with Cl, CO and an adatom, a finer k-mesh than the energies' moved an energy of adsorption by up to 0.03 eV (1.5%), a wider cell (where the site was the same) by 0.02 eV (1.1%), and more held layers by 0.04 eV (2.2%), where the percentages are of those energies' mean size. The film is taken to be this form of the crystal, though it may grow in another, or be amorphous.", "method": "Plane-wave PAW DFT in our DFT code. rev-vdW-DF2 made the structures and vibrations, from starts that learned potentials proposed, and r²SCAN+rVV10, optB88-vdW and RPBE are single points on those structures. optB88-vdW is close kin to rev-vdW-DF2, so their agreement shows little, and RPBE has no dispersion, so it binds large fragments too weakly. A star marks what is adsorbed. Each fragment is alone in its cell on a clean face, where a film that grows is crowded and rough. Energies are electronic, with no zero-point energy unless they say so. The slab is Ru32Si32, with its lowest 32 atoms held, in a cell of 0.97 nm² by 25 Å, with a dipole correction. Its k-mesh is 2×2 shifted for structures and 3×3 for energies, which are extrapolated from a Gaussian smearing of 0.2 eV. Each energy had a search for lower electronic states. rev-vdW-DF2's also tested for a magnet, and the other methods have spin only where it found one. Wavenumbers are with the slab held still, so by the reduced mass the stretch of a bond to one of its atoms is too low, by up to about half where that atom is much the lighter. Reactants and products are each at their lowest found, and apart, from runs that aren't among those timed here. Free molecules and solids were relaxed in rev-vdW-DF2 too, in cells and meshes of their own, and each method has one cutoff for them and the slab. Atoms count as bonded within 1.22 times the sum of their covalent radii plus 0.1 Å, and hollows of different stacking aren't told apart.", "search": "The learned potential PET-MAD began 18 scans and 40 guesses with the bonds half made, and refined the lowest, which it also tried at 24 other places. Another learned potential climbed from 32 copies of the lowest tops. DFT tried 3 of the lowest paths, and a lower one may exist. Moves between sites and conformers are taken to be faster than the step. One calculator jumped between all these structures, which is the likely cause of any warning on its trajectory's energy.", "known_errors": ["Against 15 barriers of small molecules on Ru, Rh, Ir and NiAl, derived from measurements (three are those of functionals that match molecular beams, one of them RPBE), the mean absolute error was 0.41 eV (46% of the mean size) in rev-vdW-DF2, 0.50 (55%) in r²SCAN+rVV10, 0.35 (39%) in optB88-vdW and 0.16 (18%) in RPBE. On average rev-vdW-DF2 put the 7 from the gas 0.56 eV (77%) too low, the 5 splittings on the surface 0.29 eV (31%) too low and the 3 recombinations 0.28 eV (22%) too high. In rev-vdW-DF2, 29 differences between them of over 0.2 eV (0.87 on average) were 58% off, and 86% had the right sign. So rev-vdW-DF2 missed our pass mark (0.2 eV and 25%, with differences under 50% off and 85% right in sign). RPBE met it. Trends between faces are barely tested. No measured case had a halogen, a precursor or a large ligand, or was on Mo or a silicide.", "A random 162 steps were searched again on PET-MAD alone, about three times as hard and from another seed. In rev-vdW-DF2 its top was over 0.1 eV lower (about 14% of a typical barrier) in 24, and that much higher in 11. Only 10 of the lower ones were converged saddles that lead to the products, and those were at most 0.5 eV lower.", "As a test of the program alone, VASP made r²SCAN+rVV10 single points on the same structures for 1099 steps of smaller fragments without spin. Its barriers differed from our DFT code's by a mean 0.004 eV (0.6% of their mean size), and by at most 0.03."], "outcome": "The top is a saddle that was converged on DFT's forces, with a negative curvature along its mode. DFT relaxations from its two sides gave the structures before and after it. Those could stop at 0.05 eV/Å, so either may be a shelf and no true minimum.", "top_above_the_reactants_eV": {"rev-vdW-DF2": 0.83, "r²SCAN+rVV10": 0.88, "optB88-vdW": 0.94, "RPBE": 1.04, "range": "0.21 eV, 23% of their mean size (0.11 eV without RPBE)"}, "top_above_the_free_molecule_eV": {"rev-vdW-DF2": -0.1, "r²SCAN+rVV10": -0.15, "optB88-vdW": 0.02, "RPBE": 1.35, "range": "1.50 eV, 370% of their mean size (0.17 eV without RPBE)", "signs": "differ, but only by RPBE's"}, "reaction_energy_eV": {"rev-vdW-DF2": 0.3, "r²SCAN+rVV10": 0.36, "optB88-vdW": 0.37, "RPBE": 0.55, "range": "0.25 eV, 63% of their mean size (0.07 eV without RPBE)", "signs": "agree"}, "rates": {"about": "By transition-state theory, at kT/h over the highest in free energy of the top and the two sides, with no tunnelling, diffusion or count of equivalent paths. Where two fragments meet, a constant is per site, and is to be multiplied by both coverages. The adsorbate's atoms vibrate harmonically on a rigid slab, with imaginary modes and those under 50 cm⁻¹ raised to that, which understates the entropy of what is loosely bound.", "°C": [200, 300, 400], "forward": {"rev-vdW-DF2_zero_point_change_to_the_top_eV": -0.14, "rev-vdW-DF2_prefactor_over_the_top_at_300_°C_per_s": "2.3e+12", "log10_rate_constant_per_s": {"rev-vdW-DF2": [5.0, 6.3, 7.3], "r²SCAN+rVV10": [4.4, 5.8, 6.8], "optB88-vdW": [3.8, 5.4, 6.4], "RPBE": [2.7, 4.4, 5.7], "range": [2.3, 1.9, 1.6], "range_without_RPBE": [1.2, 0.9, 0.9]}}, "backward": {"rev-vdW-DF2_zero_point_change_to_the_top_eV": 0.0, "rev-vdW-DF2_prefactor_over_the_top_at_300_°C_per_s": "4.6e+12", "log10_rate_constant_per_s": {"rev-vdW-DF2": [7.0, 8.0, 8.7], "r²SCAN+rVV10": [7.1, 8.1, 8.8], "optB88-vdW": [6.6, 7.7, 8.4], "RPBE": [7.4, 8.3, 9.0], "range": [0.8, 0.6, 0.6], "range_without_RPBE": [0.5, 0.4, 0.4]}}, "from_the_gas": {"about": "Of an ideal gas that is trapped at every collision, and then either leaves or takes this step, on 15 sites a nm².", "collisions_per_site_and_s_at_10_Pa": [8900.0, 8100.0, 7500.0], "log10_chance_per_collision": {"rev-vdW-DF2": [-2.9, -3.1, -3.3], "r²SCAN+rVV10": [-2.3, -2.7, -2.9], "optB88-vdW": [-4.2, -4.2, -4.2], "RPBE": [-18.3, -15.9, -14.1], "range": [16.0, 13.2, 11.2], "range_without_RPBE": [1.9, 1.5, 1.3]}}}, "in_rev-vdW-DF2": {"apart": {"cyclo[CH2CH2CH2CH2CHCH]*": "C to 1 Ru (×2)", "cyclo[CH2CH2CH2CHCHCH]*": "C to 1 Ru (×3)", "H*": "H to 1 Ru"}, "along_the_path": {"before": {"eV_against_the_top_on_the_structures_mesh": -0.84, "parting_C5–H6_Å": 1.12, "bonded": "C to 1 Ru (×2)"}, "top": {"eV_against_the_top_on_the_structures_mesh": 0.0, "parting_C5–H6_Å": 1.73, "bonded": "C to 1 Ru (×3); H to 1 Ru"}, "after": {"eV_against_the_top_on_the_structures_mesh": -0.22, "parting_C5–H6_Å": 2.64, "bonded": "C to 1 Ru (×3); H to 2 Ru and 1 Si"}}, "at_the_top": {"bonds_to_the_slab_Å": {"C1–Ru(s)": [2.34], "C3–Ru(s)": [2.34], "C5–Ru(s)": [2.34], "H6–Ru(s)": [1.63]}, "own_bonds_Å": {"C1–C3": 1.41, "C3–C5": 1.49, "C5–C8": 1.53, "C8–C11": 1.53, "C1–C14": 1.52, "C11–C14": 1.53}, "bader_charge_e": -0.21, "bader_charges_e": {"C1": -0.11, "C3": -0.12, "C5": -0.1, "C8": 0.05, "C11": 0.03, "C14": 0.04}, "work_function_eV": {"clean": 5.14, "with_it": 4.16}, "d_band_centre_of_the_bonded_atoms_when_clean_eV": -1.33, "largest_move_of_a_slab_atom_Å": 0.21, "wavenumbers_cm-1": "668i 74 82 105 173 229 269 316 352 382 458 517 545 674 786 802 832 851 887 916 955 1005 1016 1059 1081 1126 1138 1190 1236 1284 1305 1315 1337 1352 1405 1429 1436 1450 1966 2874 2887 2896 2917 2958 2962 3007 3027 3042", "structure_Å": "C1 0.00 0.00 2.36; H2 0.26 1.05 2.54; C3 -1.36 -0.27 2.13; H4 -2.07 0.55 2.19; C5 -1.95 -1.63 2.31; H6 -1.60 -3.04 1.36; H7 -3.02 -1.58 2.52; C8 -1.21 -2.41 3.40; H9 -1.58 -3.45 3.47; H10 -1.45 -1.92 4.36; C11 0.31 -2.41 3.20; H12 0.80 -2.93 4.04; H13 0.56 -3.00 2.31; C14 0.89 -0.99 3.08; H15 1.03 -0.58 4.10; H16 1.90 -1.04 2.64; Ru(s) -0.34 0.07 0.05; Ru(s) -2.13 -2.22 0.05"}}, "notes": ["In RPBE the reactant lies above the free molecule at this structure, so that method's rates here mean little.", "No barrier was sought between the gas and its adsorbed state."], "run_times": ["a search for a fragment's poses with the learned potential PET-MAD (80 atoms): 362 s on 16 vCPUs (AMD EPYC).", "a search for a step's saddles with the learned potential PET-MAD (80 atoms): 979 s on 16 vCPUs (AMD EPYC).", "rev-vdW-DF2 search for a saddle and its ends in our DFT code, with the learned potential PET-MAD choosing the steps (80 atoms): 907 s on 16 vCPUs (AMD EPYC).", "rev-vdW-DF2 relaxation of a slab in our DFT code (64 atoms): 22 s on 16 vCPUs (AMD EPYC).", "rev-vdW-DF2 single point on a slab in our DFT code, with a search for lower electronic states, 3 runs (64 to 80 atoms): 13 to 248 s each on 16 vCPUs (AMD EPYC).", "r²SCAN+rVV10 single point on a slab in our DFT code, with a search for lower electronic states, 2 runs (64 to 80 atoms): 79 to 155 s each on 16 vCPUs (AMD EPYC).", "optB88-vdW single point on a slab in our DFT code, with a search for lower electronic states, 2 runs (64 to 80 atoms): 22 to 40 s each on 16 vCPUs (AMD EPYC).", "RPBE single point on a slab in our DFT code, with a search for lower electronic states, 2 runs (64 to 80 atoms): 19 to 31 s each on 16 vCPUs (AMD EPYC).", "searches for saddles and their ends with a learned potential, and not DFT (80 atoms): 6 s on one shared H100.", "rev-vdW-DF2 force constants of an adsorbate by finite differences in our DFT code, 3 runs (80 atoms): 459 to 552 s each on 16 vCPUs (AMD EPYC)."]}